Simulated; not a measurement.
{"formula": "YFe2B2C", "space_group": "I4/mmm", "property": "electric field gradients and quadrupole couplings", "method": {"name": "r²SCAN", "program": "dft", "known_error": "In our tests on 74 crystals, none a known magnet or with a U, 83 quadrupole couplings lay typically 10% from the measured ones, but small ones can be far off, and in four salts with nearly degenerate d orbitals Fe's Mössbauer splittings were mostly 1.6 to 3 times too large."}, "notes": ["The gradients are for atoms at rest. Vzz is the tensor's principal value of largest size. A coupling is the size of eQVzz/h, for the isotope's tabulated quadrupole moment Q (Stone, IAEA, INDC(NDS)-0833, 2021).", "The gradients are those of the magnetic state, whose order, uneven filling of the orbitals or slight distortion can give a site a gradient or an asymmetry that the structure's symmetry forbids. Where it makes a site's atoms differ, the largest is given. An NQR line leaves out the hyperfine field of that order, which would split it.", "The remaining notes are on the crystal's structure and ground state.", "r²SCAN puts the magnetic metals Cr, Fe and Co too low in energy beside many of their compounds, so one that has been made can seem unstable, most of all where that element is among its competing phases.", "r²SCAN can give a metal moments that are too large, or that the real one lacks, and can choose the wrong order."], "caution": "Some of these results are doubtful; see the notes after them.", "structure": {"cell": {"a": 3.489, "c": 11.201}, "sites": [["Y", "2a", 0, 0, 0], ["Fe", "4d", 0, 0.5, 0.25], ["B", "4e", 0, 0, 0.3688], ["C", "2b", 0, 0, 0.5]], "relaxed_in": "r²SCAN", "starting_structure": "a calculated one from the Alexandria database"}, "values": {"sites": {"Y": {"Vzz_1e21_V_per_m2": 5.02, "asymmetry": 0.0}, "Fe": {"Vzz_1e21_V_per_m2": 1.51, "asymmetry": 0.0}, "B": {"Vzz_1e21_V_per_m2": -1.52, "asymmetry": 0.0, "Vzz_axis": "along c (towards a neighbouring C)", "isotope": "11B", "quadrupole_coupling_size_MHz": 1.49, "highest_NQR_line_MHz": 0.747}, "C": {"Vzz_1e21_V_per_m2": -2.5, "asymmetry": 0.0}}}, "ground_state": {"method": "r²SCAN", "program": "dft", "energy_above_hull_meV_per_atom": 60, "magnetic_order": "antiferromagnetic"}, "notes_on_the_results": {"notes": ["By Löwdin's projections, B's p orbital along the axis of Vzz holds 0.99 electrons, and the two across it 0.88 each on average. These counts move charge from anions to cations, so they compare only between sites with like neighbours, and to about 0.03 electron. In our tests an imbalance of under 0.2 electron followed the gradient poorly.", "At Y, Fe and C, a coarser mesh of k-points may change the gradient by up to a quarter, or by 0.04 × 10²¹ V/m² where it is small."]}, "run_times": {"this_property": ["r²SCAN single point with electric field gradients, 2 runs (12 atoms, spin-polarised): 19 s (1,296 k-points) and 42 s (588 k-points) on 16 vCPUs.", "r²SCAN single point (12 atoms, 588 k-points, spin-polarised): 29 s on 16 vCPUs (Intel Xeon).", "Together these used 24 vCPU-minutes."]}}